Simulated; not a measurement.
{"formula": "SnO", "space_group": "Cmce", "property": "orbital make-up of the electronic states", "method": {"name": "r²SCAN+rVV10, with Löwdin's projections of the states", "program": "our DFT code", "known_error": "In our tests on 61 crystals, our DFT code and VASP agreed within 0.05 eV on a centre and 1 point on a share nine times in ten, but another choice of orbitals often changes a share by 10 to 60% of itself, and typically moves a centre by 0.1 eV, or by 0.3 for an early metal's d and 0.7 for a metal's p."}, "notes": ["Our DFT code projects the states on free atoms' orbitals, made orthogonal by Löwdin's method, and our own script averages over energy, so counts and shares are approximate.", "A shell's centre is the mean energy of the middle 80% of its filled states, over all its element's atoms, and its marks are the means around their 10% and 90% points. Its count includes its share of the bonds, so a formally empty shell has one too.", "What a shell has below the lowest energy that is counted, as in the 2s bands of N, O and F, is left out, so its count can be short.", "Energies are from the valence-band top, and states are counted down to −12 eV, or −17 for Sn 5s. A shell may have gaps between its marks, so its centre is a mean and needn't be a level. Weight in a distant band can pull a mark far out, and the centre too.", "The shares of the highest filled and the lowest empty state are means over any states that are degenerate with them. Those within 0.3 eV can differ, since a flatter band nearby can outweigh that state.", "The rest of the states lies in shells that aren't named, such as most elements' outer s, or in no orbital, as between the atoms.", "These states are calculated without spin–orbit coupling, which would split Sn 5p.", "The remaining notes are on the crystal's structure and ground state.", "The gap in r²SCAN+rVV10 is typically 20 to 30% too narrow, by our tests."], "caution": "The crystal's structure or ground state is in some doubt; see the notes after the results.", "values": {"filled_shells": {"Sn 5s": {"electrons_per_atom": 1.5, "centre_eV": -4.7, "lower_mark_eV": -7.9, "upper_mark_eV": -0.6}, "Sn 5p": {"electrons_per_atom": 1.3, "centre_eV": -3.36, "lower_mark_eV": -6.3, "upper_mark_eV": -0.7}, "O 2p": {"electrons_per_atom": 4.9, "centre_eV": -3.92, "lower_mark_eV": -7.1, "upper_mark_eV": -1.3}}, "shares_within_0.3_eV_of_the_valence_band_top_percent": {"O 2p": 43, "Sn 5s": 34, "Sn 5p": 20, "the rest": 2}, "shares_within_0.3_eV_of_the_conduction_band_bottom_percent": {"Sn 5p": 71, "O 2p": 10, "Sn 5s": 2, "the rest": 17}, "shares_of_the_highest_filled_state_percent": {"O 2p": 52, "Sn 5s": 31, "Sn 5p": 15, "the rest": 2}, "shares_of_the_lowest_empty_state_percent": {"Sn 5p": 74, "O 2p": 7, "the rest": 18}}, "structure": {"cell": {"a": 4.508, "b": 5.163, "c": 12.143}, "sites": [["Sn", "8f", 0, 0.1799, 0.1142], ["O", "8f", 0, 0.2209, 0.9392]], "relaxed_in": "r²SCAN+rVV10", "starting_structure": "a calculated one from the Materials Project"}, "ground_state": {"method": "r²SCAN+rVV10", "program": "our DFT code", "energy_above_hull_meV_per_atom": 191, "magnetic_order": "none"}, "notes_on_the_results": {"notes": ["The remaining notes are on the crystal's structure and ground state.", "The crystal's relaxation began in space group Cmc2_1 with 8 atoms in the primitive cell, and ended within 0.03 Å of the higher symmetry of space group Cmce.", "Another structure of this formula, a measured one (COD 1100021) in space group P4/nmm, lies 152 meV per atom below the crystal."]}, "run_times": {"this_property": ["Our DFT code, r²SCAN+rVV10 single point with density of states (8 atoms, 192 k-points, 1,280-point k-mesh for the density of states): 7 s on 16 vCPUs (AMD EPYC)."]}}